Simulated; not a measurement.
{"formula": "NaYAs2O7", "space_group": "C2", "property": "refractive index and optical absorption", "method": {"name": "r²SCAN by independent particles, moved to HSE06's gap, without excitons, local fields, phonons or spin–orbit coupling", "program": "dft", "known_error": "In our tests on 54 crystals with direct gaps over 1.2 eV, it missed the refractive index measured below the gap by 3% on average, while Abbe numbers were about a quarter too high, and absorption near the edge was often only half the measured."}, "notes": ["The remaining notes are on the crystal's structure and ground state.", "The gap in r²SCAN is typically 20 to 30% too narrow, by our tests."], "structure": {"cell": {"a": 7.121, "b": 9.165, "c": 4.966, "beta": 102.15}, "sites": [["Na", "2a", 0, 0, 0], ["Y", "2a", 0, 0.6153, 0], ["As", "4c", 0.2125, 0.2879, 0.4149], ["O", "2b", 0, 0.2235, 0.5], ["O", "4c", 0.1287, 0.7994, 0.2869], ["O", "4c", 0.179, 0.4473, 0.2518], ["O", "4c", 0.2466, 0.6521, 0.79]], "relaxed_in": "r²SCAN", "starting_structure": "a calculated one from the Open Quantum Materials Database"}, "values": {"refractive_index_at_long_wavelengths": 1.68, "electronic_permittivity": 2.82, "refractive_index_at_589_nm": 1.7, "refractive_index_at_589_nm_by_polarisation": {"at 21° from a": 1.69, "at 33° from c": 1.7, "along b": 1.71}, "birefringence_at_long_wavelengths": 0.021, "birefringence_at_589_nm": 0.021, "abbe_number": 52, "onset_of_direct_absorption_at_1_per_μm_eV": 5.98, "onset_above_band_gap_eV": 0.19, "onset_of_direct_absorption_at_10_per_μm_eV": 6.86, "direct_absorption_at_589_nm_per_μm": 0, "efficiency_of_an_ideal_solar_cell_0.5_μm_thick_by_direct_absorption_percent": 0.0}, "ground_state": {"method": "r²SCAN", "program": "dft", "energy_above_hull_meV_per_atom": 18, "magnetic_order": "none"}, "notes_on_the_results": {"notes": ["Every transition is moved up by 1.22 eV, which makes the least direct gap 5.88 eV, as in HSE06. The band gap in HSE06 is 5.79 eV, and without phonons nothing is absorbed between the two.", "The transition across r²SCAN's least direct gap, at Γ, is allowed: its Kane energy 2|p|²/m is 1.12 eV, as a mean over polarisations.", "Some polarisation reaches 1 per μm at 5.90 eV, and at 6.42 eV all of them do, a spread of 0.52 eV. The first polarisation lies at 38° from a and the last at 46° from c, 85° apart.", "Up to 13 eV, the mean ε₂, smoothed by 0.1 eV, has peaks of 3.6 at 9.0 eV, 3.1 at 10.0 eV and 3.5 at 11.6 eV.", "The onsets share the error of HSE06's gap. In our tests on crystals other than halides to which it gave 4 to 6 eV, HSE06 missed 14 measured band gaps by 0.4 eV on average, nearly always too narrow, and 28 edges of absorption by as much, either way."]}, "run_times": {"this_property": ["HSE06 single point with band energies (11 atoms, 36 k-points, bands at 4 k-points): 9 s on 16 vCPUs (AMD EPYC).", "r²SCAN single point with independent-particle optics (11 atoms, 120 k-points, 60-point k-mesh for the optics, 86 bands, k·p interpolation between the k-points): 68 s on 4 vCPUs (Intel Xeon).", "r²SCAN single point with independent-particle optics (11 atoms, 120 k-points, 1 k-point for the optics, 27 empty bands): 36 s on 4 vCPUs (Intel Xeon).", "Together these used 9.3 vCPU-minutes."]}}